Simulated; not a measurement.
{"material": "amorphous C₅₉H₃₁Si₁₀ at 1.977 g/cm³", "family": "covalent amorphous films", "design": {"base": "C", "second": "H", "second_percent": 31, "third": "Si", "third_percent": 10, "fourth": null, "fourth_percent": 0, "packing": 77}, "nominal_atomic_percent": {"C": 59.0, "H": 31.0, "Si": 10.0}, "method": "One cell of this glass, which learned potentials quenched from the melt and DFT then relaxed. One cell's values scatter about the glass's. Springs hindered gas molecules from forming while it was hot, and where there is Si they also hinder any O from bonding to C or H. The density is an input. So fast a quench leaves far more dangling bonds than a real film has, and the composition may really crystallise or unmix. VASP then calculated the cells in r²SCAN+rVV10 at one k-point, without spin. A cell counts as relaxed if no force is over 0.15 eV/Å. A learned potential proposes how the ions follow a strain or a field, and directions in which it slides are pinned. That can leave one cell's modulus a fifth too high. The moduli are Voigt's averages, an upper bound. Neighbours are counted within 0.4 Å of the sum of their covalent radii but not across four-membered rings, and their means are over the atoms other than hydrogen. The mean bond length averages each kind of bond's median, and leaves out bonds to hydrogen. The formation energy is from the elements' crystals and molecules, whose runs had their own cutoff and k-meshes, with no correction. The electrons' responses are plain r²SCAN's. The spectrum is of independent electrons on a finer mesh, with the empty bands raised by HSE06's shift. The index is at 633 nm, from ε∞ in a finite field, with that spectrum's dispersion. A defect's absorption can pull a cell's index below √ε∞.", "check_against_measurements": {"summary": "Against measurements on deposited films, at their measured densities, this method's mean error, and its root-mean-square error in a change, were: Young's modulus 15% high and 31% (9 cases, and 4 with no value); index 31% high and 76% (10 cases, and 7 with no value); dielectric constant κ 4% low and 23% (13 cases, and 1 with no value). Over amorphous materials of all sorts, they were 1% high and 2% for 50 bond lengths, and 1% high and 13% for 53 coordination numbers. The index did no better than predicting no change. No formation energy or thermal conductivity was compared.", "properties": {"Young's modulus": {"bar": "missed, with an error in a change of 31%, against a bar of 22% and 143% for predicting no change", "least_change_taken_as_resolved": "37%"}, "dielectric constant κ": {"bar": "missed, with an error in a change of 23%, against a bar of 15% and 40% for predicting no change", "least_change_taken_as_resolved": "27%"}, "mean bond length": {"bar": "missed, with an error in a change of 2.7% among films, against a bar of 2% and 22% for predicting no change", "least_change_taken_as_resolved": "4%"}, "mean coordination number": {"bar": "missed, with an error in a change of 13% (15% among films), against a bar of 10% and 69% for predicting no change", "least_change_taken_as_resolved": "17%"}}, "failed": {"refractive index": "an error in a change of 76%, against a bar of 3.5% and 18% for predicting no change"}}, "atoms_in_the_cell": {"C": 77, "H": 40, "Si": 13}, "density_g_per_cm3": 1.977, "youngs_modulus_gpa": 117.362, "mean_coordination": 3.356, "mean_bond_length_angstrom": 1.607, "formation_energy_ev_per_atom": 0.206, "pressure_gpa": 3.09, "bulk_modulus_gpa": 84.864, "shear_modulus_gpa": 46.224, "failures": [], "structure_from_the_learned_potential": {"cubic_cell_side_angstrom": 10.377, "positions_angstrom": {"C": [[7.02, 8.626, 1.071], [2.836, 2.371, 9.328], [7.564, 0.508, 5.726], [9.897, 7.547, 9.524], [5.167, 0.516, 5.215], [2.795, 4.345, 0.255], [9.665, 1.874, 8.643], [7.699, 6.533, 9.607], [8.656, 3.977, 6.589], [1.216, 4.092, 5.331], [6.747, 9.837, 1.658], [4.59, 9.818, 0.489], [2.773, 6.166, 1.811], [9.973, 0.847, 5.583], [6.449, 10.132, 5.35], [2.556, 4.076, 4.622], [3.77, 6.882, 4.442], [1.695, 1.713, 8.804], [8.568, 6.082, 3.886], [1.669, 5.651, 7.211], [4.728, 8.447, 0.202], [0.323, 3.086, 4.623], [8.582, 2.747, 5.949], [10.254, 6.744, 8.423], [6.023, 7.872, 0.403], [5.29, 5.849, 9.55], [8.065, 5.675, 8.544], [2.564, 7.701, 4.406], [3.733, 7.79, 9.821], [2.462, 2.871, 3.742], [7.6, 10.301, 8.959], [7.382, 1.909, 6.127], [9.36, 5.746, 7.977], [0.515, 2.476, 8.676], [7.885, 8.155, 5.165], [7.809, 0.218, 2.388], [0.181, 7.911, 3.712], [6.362, 6.715, 10.069], [7.955, 3.601, 1.043], [4.615, 2.211, 0.664], [3.696, 1.608, 10.157], [3.106, 5.66, 0.503], [7.854, 6.716, 4.874], [1.917, 7.189, 2.079], [5.531, 0.094, 1.317], [0.035, 8.412, 5.164], [8.696, 7.388, 10.156], [1.621, 7.64, 3.396], [0.829, 1.174, 2.852], [8.852, 10.326, 5.627], [9.943, 6.515, 3.474], [1.239, 2.329, 3.701], [1.206, 6.756, 7.918], [8.464, 4.566, 1.935], [8.007, 4.923, 3.185], [7.335, 1.404, 9.229], [2.692, 8.509, 9.274], [2.933, 3.799, 9.361], [5.375, 1.476, 1.517], [1.974, 8.026, 8.087], [1.153, 9.393, 5.409], [8.651, 3.333, 10.27], [9.758, 2.198, 5.413], [9.736, 4.806, 6.913], [3.796, 6.307, 9.682], [6.605, 8.769, 5.056], [1.635, 0.32, 8.836], [0.605, 1.546, 1.402], [3.607, 0.198, 10.198], [8.526, 2.269, 9.351], [2.612, 9.926, 9.443], [0.76, 4.794, 6.454], [0.907, 0.322, 5.598], [9.024, 8.954, 5.383], [4.984, 4.583, 2.758], [8.393, 8.069, 1.065], [2.516, 8.879, 5.271]], "H": [[0.752, 10.234, 8.434], [3.141, 3.325, 7.038], [8.417, 0.805, 1.693], [0.229, 5.822, 4.011], [5.404, 4.831, 9.937], [2.403, 3.735, 1.06], [6.69, 1.52, 10.093], [10.301, 0.722, 3.249], [5.499, 5.739, 8.468], [8.337, 9.918, 9.661], [8.464, 9.926, 2.938], [5.342, 5.238, 1.961], [1.528, 1.887, 0.947], [9.595, 0.894, 8.196], [1.244, 8.778, 7.801], [5.88, 7.369, 2.866], [1.331, 7.636, 1.279], [7.397, 0.912, 3.116], [10.119, 8.648, 3.037], [7.077, 3.033, 1.299], [0.235, 8.257, 9.924], [6.008, 1.964, 2.24], [8.461, 7.326, 1.868], [9.332, 5.082, 1.534], [9.135, 8.837, 1.269], [9.546, 3.933, 10.145], [7.984, 10.106, 7.962], [10.135, 6.287, 2.431], [9.991, 3.661, 3.996], [0.26, 0.692, 0.817], [6.684, 9.724, 9.067], [3.266, 1.262, 6.929], [0.192, 7.529, 5.799], [1.626, 0.42, 2.908], [4.662, 3.66, 2.303], [4.711, 3.278, 0.631], [1.74, 1.002, 5.7], [10.243, 2.336, 1.309], [3.286, 2.497, 3.147], [0.616, 3.523, 8.921]], "Si": [[3.881, 9.968, 4.139], [4.385, 6.418, 6.175], [7.131, 4.435, 7.541], [3.194, 5.162, 8.135], [4.519, 0.492, 7.007], [5.222, 8.052, 3.984], [3.466, 5.402, 3.402], [6.393, 4.25, 3.907], [6.502, 5.712, 5.693], [6.354, 2.127, 7.773], [3.437, 8.553, 6.911], [5.73, 2.375, 5.151], [3.979, 3.884, 5.937]]}}, "structure_relaxed_by_dft": {"cubic_cell_side_angstrom": 10.377, "positions_angstrom": {"C": [[7.012, 8.616, 1.096], [2.868, 2.38, 9.33], [7.567, 0.477, 5.736], [9.875, 7.573, 9.522], [5.176, 0.484, 5.163], [2.898, 4.338, 0.261], [9.669, 1.894, 8.642], [7.687, 6.523, 9.624], [8.642, 3.971, 6.602], [1.194, 4.101, 5.321], [6.755, 9.834, 1.688], [4.599, 9.826, 0.519], [2.759, 6.166, 1.795], [9.976, 0.819, 5.612], [6.457, 10.098, 5.339], [2.526, 4.089, 4.574], [3.767, 6.862, 4.438], [1.712, 1.739, 8.82], [8.584, 6.059, 3.914], [1.648, 5.681, 7.186], [4.737, 8.455, 0.222], [0.293, 3.08, 4.644], [8.573, 2.72, 5.97], [10.247, 6.76, 8.424], [6.016, 7.872, 0.424], [5.292, 5.845, 9.522], [8.065, 5.654, 8.569], [2.553, 7.69, 4.402], [3.732, 7.805, 9.821], [2.414, 2.87, 3.703], [7.582, 10.322, 8.968], [7.372, 1.881, 6.11], [9.357, 5.741, 7.988], [0.531, 2.498, 8.717], [7.879, 8.121, 5.199], [7.835, 0.201, 2.404], [0.17, 7.922, 3.718], [6.362, 6.68, 10.102], [7.945, 3.632, 1.043], [4.658, 2.226, 0.661], [3.71, 1.619, 10.191], [3.146, 5.67, 0.499], [7.857, 6.683, 4.908], [1.92, 7.211, 2.069], [5.546, 0.101, 1.349], [0.029, 8.391, 5.181], [8.691, 7.386, 10.166], [1.607, 7.638, 3.388], [0.723, 1.183, 2.863], [8.852, 10.297, 5.658], [9.935, 6.528, 3.457], [1.187, 2.328, 3.699], [1.179, 6.784, 7.911], [8.517, 4.519, 1.977], [8.039, 4.891, 3.219], [7.325, 1.433, 9.212], [2.694, 8.523, 9.284], [3.003, 3.805, 9.353], [5.421, 1.489, 1.519], [1.983, 8.045, 8.076], [1.152, 9.369, 5.426], [8.659, 3.336, 10.283], [9.751, 2.181, 5.437], [9.725, 4.81, 6.918], [3.809, 6.328, 9.676], [6.591, 8.736, 5.074], [1.651, 0.337, 8.838], [0.648, 1.514, 1.388], [3.607, 0.212, 10.241], [8.528, 2.285, 9.343], [2.608, 9.944, 9.468], [0.748, 4.812, 6.438], [0.911, 0.305, 5.632], [9.019, 8.919, 5.417], [4.99, 4.606, 2.757], [8.384, 8.042, 1.089], [2.506, 8.855, 5.263]], "H": [[0.777, 10.25, 8.404], [3.145, 3.267, 7.002], [8.489, 0.718, 1.69], [0.253, 5.811, 3.926], [5.372, 4.803, 9.854], [2.515, 3.717, 1.07], [6.686, 1.56, 10.082], [10.128, 0.844, 3.219], [5.495, 5.795, 8.426], [8.305, 9.95, 9.697], [8.444, 9.902, 3.004], [5.345, 5.314, 1.996], [1.641, 1.74, 1.011], [9.607, 0.926, 8.161], [1.239, 8.789, 7.798], [5.868, 7.382, 2.869], [1.372, 7.707, 1.265], [7.447, 0.958, 3.088], [10.104, 8.676, 3.06], [6.999, 3.157, 1.246], [0.211, 8.296, 9.912], [6.088, 1.982, 2.211], [8.419, 7.276, 1.873], [9.45, 4.952, 1.616], [9.142, 8.792, 1.316], [9.585, 3.898, 10.201], [7.979, 10.095, 7.978], [10.073, 6.357, 2.39], [9.956, 3.664, 4.023], [0.262, 0.667, 0.81], [6.657, 9.753, 9.077], [3.252, 1.271, 6.924], [0.203, 7.499, 5.802], [1.436, 0.356, 2.996], [4.702, 3.698, 2.24], [4.807, 3.288, 0.586], [1.741, 0.997, 5.699], [0.002, 2.371, 1.203], [3.227, 2.51, 3.082], [0.614, 3.533, 9.027]], "Si": [[3.82, 10.064, 3.994], [4.39, 6.408, 6.164], [7.124, 4.429, 7.551], [3.15, 5.217, 8.127], [4.498, 0.48, 6.941], [5.18, 8.105, 3.952], [3.438, 5.388, 3.386], [6.395, 4.249, 3.893], [6.487, 5.687, 5.701], [6.306, 2.121, 7.744], [3.449, 8.539, 6.89], [5.739, 2.322, 5.098], [3.989, 3.849, 5.92]]}}, "run_times": ["melt and quenches on learned NEPs in LAMMPS, and an anneal on PET-MAD-S 1.6, 6 runs (129 to 130 atoms): 7,954 to 9,348 s each on 4 vCPUs (AMD EPYC).", "r²SCAN+rVV10 relaxation in VASP, 6 runs (129 to 130 atoms): 417 to 1,391 s each on 16 vCPUs (AMD EPYC, Intel Xeon).", "r²SCAN response to a field in VASP, with no result, 3 runs: 78 to 101 s each on 16 vCPUs (AMD EPYC).", "r²SCAN+rVV10 elastic constants in VASP, 6 runs (129 to 130 atoms): 943 to 1,342 s each on 16 vCPUs (AMD EPYC).", "HSE06 levels in VASP, 4 runs (129 atoms): 108 to 749 s each on 16 vCPUs (AMD EPYC, Intel Xeon).", "r²SCAN optical spectrum in VASP, 4 runs (129 atoms): 333 to 963 s each on 16 vCPUs (AMD EPYC, Intel Xeon).", "r²SCAN response to a field in VASP (129 atoms): 1,403 s on 16 vCPUs (AMD EPYC).", "r²SCAN+rVV10 force constants in VASP (129 atoms): 794 s on 16 vCPUs (Intel Xeon)."]}